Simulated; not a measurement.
{"formula": "Rb3Be2F8", "space_group": "R-3m", "property": "band gap", "method": {"name": "HSE06, without phonons or spin–orbit coupling", "program": "dft", "known_error": "In our tests HSE06 and r²SCAN disagreed on which magnets are half-metals, as on Co₂MnSi and Co₂FeSi, and we have no test of one spin's gap against measurement."}, "notes": ["HSE06 exaggerates a metal's splitting of the spins, and can make a half-metal of one that really has no such gap, or no moments.", "The calculation keeps the crystal's symmetry, so it could miss a gap that needs orbitals or charges to order, or atoms to pair.", "The remaining notes are on the crystal's structure and ground state.", "r²SCAN can give a metal moments that are too large, or that the real one lacks, and can choose the wrong order."], "caution": "The crystal's structure or ground state is in some doubt; see the notes after the results.", "structure": {"cell": {"a": 5.752, "c": 21.385}, "sites": [["Rb", "3a", 0, 0, 0], ["Rb", "6c", 0, 0, 0.2069], ["Be", "6c", 0, 0, 0.4123], ["F", "6c", 0, 0, 0.3397], ["F", "18h", 0.1473, 0.8527, 0.5653]], "relaxed_in": "r²SCAN", "starting_structure": "a calculated one from the Alexandria database"}, "values": {"band_gap_eV": 0.0, "gap_of_one_spin_eV": 9.92, "sizes_of_the_largest_moments_within_atomic_spheres_μB": {"F": 0.17}}, "ground_state": {"method": "r²SCAN", "program": "dft", "energy_above_hull_meV_per_atom": 48, "band_gap_eV": 0.0, "magnetic_order": "ferromagnetic", "kind_of_order_is_decided_in_this_method": false}, "notes_on_the_results": {"notes": ["It is a half-metal in HSE06: the majority spin has a gap of 9.92 eV, with the Fermi level about 0.7 eV above the gap's lower edge.", "In r²SCAN it is a half-metal too.", "The remaining notes are on the crystal's structure and ground state.", "The magnetic order is undecided, since the lowest states are too close to rank with confidence.", "The crystal's carriers and moments are those of holes in its anions' p bands. A functional without exact exchange spreads such holes too far, and so can a hybrid on the same symmetric structure. A real crystal would probably trap them, on single anions or in bonds between two, and not be a magnetic metal."]}, "run_times": {"this_property": ["HSE06 single point with band energies (13 atoms, 108 k-points, bands at 4 k-points, spin-polarised): 68 s on 16 vCPUs (Intel Xeon)."]}}